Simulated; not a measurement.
{"title": "Selective deposition: HfCl₄ [hafnium tetrachloride] on a layer of the inhibitor aniline on amorphous Al₂O₃ with 7.2 F per nm²", "layer": {"each_molecule_binds_by": "aniline → aniline*", "molecules_in_the_full_cell": 1, "molecules_per_nm2": 0.9, "note": "The layer is taken as given here, whether or not it would form and last at a process's temperature."}, "notation": "A star marks what is bound to the surface, and an inhibitor's group is written as its formula in square brackets.", "series": [{"series": "Selective deposition: HfCl₄ [hafnium tetrachloride] on a layer of aniline on each surface", "what_changes": "the surface"}, {"series": "Selective deposition: each precursor on a layer of aniline on amorphous Al₂O₃ with 7.2 F per nm²", "what_changes": "the precursor"}, {"series": "Selective deposition: HfCl₄ [hafnium tetrachloride] on a layer of each inhibitor on amorphous Al₂O₃ with 7.2 F per nm²", "what_changes": "the inhibitor"}], "method": {"slab": "The slab was cut from a glass that the learned potential PET-MAD-S 1.6 quenched from the melt, and that r²SCAN+rVV10 relaxed to zero stress. Its lower part is held, and carries three split water molecules. That potential placed the water, and annealed the slab, and r²SCAN+rVV10 then chose among several forms. The top's F atoms took the places of the hydroxyls from four split water molecules. Learned potentials proposed the layer's packing. For this record DFT relaxed all but the 52 held atoms of the slab's 117 (Al₃₆C₆H₁₃NO₅₃F₈), in a periodic cell of 10.36 by 10.70 Å at 90° (1.11 nm²) that is 27.5 Å high.", "dft": "Plane-wave PAW DFT in our DFT code, with a cutoff of 570 eV (around which the plane waves fade out), the Γ point alone, Gaussian smearing of 0.01 eV and a dipole correction. Each gas is one molecule in a box, at the same cutoff. Structures were converged on r²SCAN+rVV10's own forces, to 0.05 eV/Å, or at worst 0.1, unless a doubt says otherwise, by our optimiser, in which a learned potential only chooses the next point. Each energy is then a single point with a search for lower electronic states, magnetic ones included. The values in HSE06-D3(BJ), optB88-vdW, rev-vdW-DF2 and ωB97M-V are such single points on r²SCAN+rVV10's structures, and not those methods' own minima or saddles. VASP 6.6.1 repeated r²SCAN+rVV10's single points, with its own PAW datasets and a cutoff of 600 eV.", "search": "The structures were proposed by the potential PET-MAD (PET-MAD-S 1.6, learned from r²SCAN without spin), with D3(BJ) added. For binding, the whole precursor was dropped on the layer from up to 32 starts, and the lowest were briefly annealed with the layer. A reaction's own start counts as bound too, unless the potential's way in to it has a hump that would hinder it. A lower start behind such a hump is noted, or listed as a reaction if it binds by over 1.8 eV. Each search's energies count from the lowest, in DFT, of a few forms of the layer alone, among them any lower one that it had itself made. These reactions were searched, unless a note says otherwise: the sort that is fastest on the clean face and up to two others, at the roomiest places that the layer leaves, and the likeliest of a few sorts of attack on the inhibitor. For each, the precursor was lowered into the layer from up to 32 starts, held with its bonds half made, and annealed. The lowest structures were climbed to saddles, or scanned along those bonds. Where the top was low, the precursor was also drawn back out by stages, to look for a higher point on its way in. DFT then converged the best path's top and its products, but didn't follow the path between them. A saddle has a negative curvature in DFT along the reacting bonds, and may have soft unstable motions besides. Where none was reached, the top is a structure that springs held, without the springs' energy, which can lie above or below the true saddle. Where the way in has a top too, the values are for the one whose free energy at 500 K is estimated to be higher, and each rate takes whichever is higher by its own method and temperature. A second learned potential also annealed some of the best structures, and its structure is used where DFT found that clearly lower. A lower pose or path, or another reaction altogether, may exist.", "states": "All of these are r²SCAN+rVV10's, unless a key names another method. An atom's number is its place in the cell, and a bonded neighbour is any atom within about 1.3 times the sum of the covalent radii, which at a saddle can be a mere contact. Energies count from the surface before the step, with any arriving gas far away. A slab's gap and edges are those of the whole thin slab at its k-points, surface states and underside included, so they aren't the material's own. The dipole is the whole cell's, and is positive where its positive end is on top. The room above a site is the mean distance to the inhibitors' nearest heavy atom from points 1.5, 3 and 4.5 Å above it, each counted up to 6 Å. Positions are those of the precursor and the atoms that hold it, with the vacuum along +z.", "rates": "Rates are by transition-state theory, from each named method's energies on r²SCAN+rVV10's structures, with a value for each temperature. The spread is the range of the methods' logarithms. rev-vdW-DF2 and optB88-vdW are close kin, so their agreement shows little. Gases are ideal, with their translation, rigid rotation, symmetry number and spin. Calculated vibrations are r²SCAN+rVV10's harmonic ones, of the whole molecule and of the surface's light atoms that it engages. A small imaginary one counts as real, and any under 50 cm⁻¹ is raised to that. Vibrations from the clean face are r²SCAN+rVV10's harmonic ones for the same sort of state without the inhibitor, so they leave out any entropy that crowding takes. Estimated vibrations come from a rule of ours, which turns a gas's rigid motions into soft vibrations and is fitted to calculated ones, so their prefactors are only typical ones. On 919 calculated states, most of them outside that fit, it misses the free energy's thermal part by 12% on average (about 13-fold in a rate at 280 °C), and by far more with bulky ligands, so it's shifted to match a like calculated state where there is one. Every site is taken to cover 0.2 nm², to match the calculated one, to ignore its neighbours and to trap each molecule that strikes it while it's empty. Desorption follows from that by detailed balance. “At once” marks a constant over kT/h, about 10¹³ s⁻¹, where this theory fails and no spread is given. A reaction's rate is how fast an unreacted site is converted for good, if that were its only reaction. A product can fall back until its by-product leaves, or until a further step uses it up, which is assumed to take a second. Only the time that a site spends unreacted is counted, so a rate can exceed that step's. The rate includes the wait for a molecule, so it can't exceed the collisions, and methods that all reach that limit may still differ on the barrier. Tunnelling, other conformers and a weakly bound molecule's free gliding are left out, so the spread isn't the whole error. These are single steps on an ideal face, and not rates of growth."}, "known_errors": ["This method's transition states missed our check against measurements: r²SCAN+rVV10 put 18 of 19, mostly of small molecules on silicon and metals, lower against the gas than experiments do, and was off by 0.38 eV on average (76% of their mean size, or 3.7 decades in a rate at 250 °C), and rev-vdW-DF2 by 0.30 eV (59%). A second check judged r²SCAN+rVV10's mean errors by pass marks that we fixed beforehand. Its measurements are mostly of small molecules, and its desorptions mostly of weakly bound ones, near 200 K. The 55 free-energy barriers to desorption from metals were 22% off, mostly too high, which passes, but is no better than guessing one value for all (rev-vdW-DF2 was 30% off, mostly too low, and misses). Without Au and Ag r²SCAN+rVV10's error is 32%, which would miss. The 31 on bare oxides and graphite were 18% off, which passes (rev-vdW-DF2 was 29% off, and misses). The 20 prefactors of desorption were 1.5 decades off, mostly too high, which only just passes, but is no better than guessing one value for all. The 16 free-energy barriers to a first reaction on metals were 26% off, mostly too low, which misses (rev-vdW-DF2 was 26% off, mostly too low, and misses). The 14 free-energy barriers to a layer's decomposition on metals were 51% off, mostly too high, which misses, and is no better than guessing one value for all (rev-vdW-DF2 was 50% off, and misses). The worst was four times too high, in a perfect layer that left its fragments no free site, and 3 more layers gave no value. The 10 chances that a precursor reacts at a collision were 4.2 decades off, too high in 8, which misses, and is no better than guessing one value for all (rev-vdW-DF2 was 4.0 decades off, too high in 8, and misses). About half of those references are our estimates from the dose that saturates a face, whereas the calculation is for its best site. The 12 chances that H₂ or CH₄ reacts at a collision with a metal were 1.6 decades off, too high in 12, which passes (rev-vdW-DF2 was 1.0 decades off, too high in 10, and passes). The 43 full layers' densities were 27% off, which misses. On metals the outcome was right for 42 of 43 molecules that react on heating, and 18 of 27 that leave whole, which misses. Another 5 of its slowest cases hadn't ended. No rate was checked for a precursor of Mo, Ru or Hf, on a native oxide, or for any precursor on a layer.", "The layer is one packing in a small periodic cell, on an ideal slab, and a missing molecule repeats in every cell. A real layer has a range of gaps, and boundaries and dirt, and can spread aside to make room. A co-reactant can also change it, as by hydrolysing a silane's remaining ligands. So these numbers don't say whether a real film grows. No barrier in a layer has been checked against a measurement.", "Forty cases on layers were searched again, from another seed and with twice the effort. In r²SCAN+rVV10, 76 bound states moved by 0.06 eV on average (5% of the binding), and three were lower by 0.2 to 0.9 eV. 126 reactions' tops moved by 0.15 eV (13% of their mean distance from the gas's level): 12 were lower by 0.2 to 1.3 eV, and 14 higher by 0.2 to 1.0. So the fastest rate at 250 °C moved over a hundredfold on 17 of 75 faces. Both searches share their potentials and their rules for sites, and can miss the same path.", "Outside the rates, energies are electronic ones, extrapolated to no smearing, with no zero-point, thermal or entropy terms and no spin–orbit coupling. They hold for this slab and coverage, and the slab's size wasn't varied for this case.", "These are calculated steps on ideal slabs, and no forecast of whether or where a film grows, even where the methods agree. A rule that we built on such steps called 22 of 50 published cases of selective deposition rightly (44%), where always saying “no selectivity” gets 25.", "The fluorinated Al₂O₃ slab isn't in its lowest form. The values here count from the slab as it was prepared, unless they say otherwise."], "doubts": ["This is one patch of 1.1 nm² of one glass, whose sites differ from each other and from other patches'."], "on_the_full_layer": {"the_layer_alone": {"room_above_the_roomiest_site_Å": 5.1, "gap_eV": {"r²SCAN+rVV10": 3.75, "HSE06-D3(BJ)": 4.36}, "band_edges_from_the_vacuum_eV": {"r²SCAN+rVV10": {"highest_filled": -6.9, "lowest_empty": -3.14}, "HSE06-D3(BJ)": {"highest_filled": -7.35, "lowest_empty": -2.98}}, "dipole_e_Å": -0.91}, "binding": {"value": {"quantity": "adsorption energy of the whole precursor, which is negative where it binds", "eV": {"r²SCAN+rVV10": -1.44, "HSE06-D3(BJ)": -1.47, "optB88-vdW": -1.36, "rev-vdW-DF2": -1.1, "ωB97M-V": -1.55, "r²SCAN+rVV10 in VASP": -1.47}, "agreement": "The slab's 5 methods with dispersion agree on the sign, and span 0.45 eV, or 31% of r²SCAN+rVV10's value."}, "held_by": "bonding of its Hf to the face's F", "shortest_distances_Å": {"its Hf to the face's F": 2.21}, "height_of_its_Hf_above_the_undisturbed_layer's_highest_heavy_atom_Å": 0.6, "bader_charge_of_the_bound_molecule_e": -0.04}, "reactions": [{"sort": "a swap of its Cl for the face's F", "equation": "F* + HfCl₄ → Cl* + HfFCl₃"}, {"sort": "scission of its Hf–Cl bond", "equation": "HfCl₄ → HfCl₃* + Cl*"}, {"sort": "an attack at the N that anchors the whole inhibitor, which it carries off", "equation": "[C₆H₇N]* + HfCl₄ → [C₆H₇N]·HfCl₄", "outcome": "Its products lie above any top that was found, so it rises to them.", "values": [{"quantity": "reaction energy with its last product in the gas, from the layer and the gas apart", "eV": {"r²SCAN+rVV10": 1.12, "HSE06-D3(BJ)": 1.24, "optB88-vdW": 1.28, "rev-vdW-DF2": 1.12, "ωB97M-V": 1.16, "r²SCAN+rVV10 in VASP": 1.13}, "agreement": "The slab's 5 methods with dispersion agree on the sign, and span 0.16 eV, or 14% of r²SCAN+rVV10's value."}], "states": [{"state": "the surface without what leaves", "energy_eV": 1.12, "other_changes_among_the_surface's_own_bonds": "Al84–F100 formed", "bonded_neighbours_Å": {"Al89": "F71 1.78, O81 1.80, O78 1.88, O90 1.88, O56 1.88"}, "bader_charges_e": {"Al89": 2.6}, "gap_eV": {"r²SCAN+rVV10": 4.52, "HSE06-D3(BJ)": 5.57}, "dipole_e_Å": -1.33}], "notes_on_the_results": {"doubts": ["In the learned potential its products didn't keep the equation's bonds while they lay together on the surface, so only their energy apart is given."]}}], "rates": {"celsius": [150, 250, 350], "gas_pressure_Pa": 10, "log10_collisions_with_a_site_per_second": [4.2, 4.1, 4.1], "the_whole_molecule": {"vibrations": "estimated", "entropy_of_adsorption_J_per_mol_K_at_250_C_and_1_bar": -196, "desorption": {"log10_prefactor_per_second_at_250_C": 18.1, "arrhenius_activation_energy_eV_at_250_C": {"r²SCAN+rVV10": 1.37, "rev-vdW-DF2": 1.04, "optB88-vdW": 1.29, "HSE06-D3(BJ)": 1.41, "ωB97M-V": 1.48}, "log10_rate_constant_per_second": {"r²SCAN+rVV10": [1.7, 4.9, 7.0], "rev-vdW-DF2": [5.8, 8.1, 9.7], "optB88-vdW": [2.7, 5.7, 7.7], "HSE06-D3(BJ)": [1.4, 4.6, 6.7], "ωB97M-V": [0.5, 3.9, 6.1], "spread": [5.3, 4.2, 3.6]}}, "log10_share_of_sites_taken_if_it_did_not_react": {"r²SCAN+rVV10": [0.0, -0.8, -2.9], "rev-vdW-DF2": [-1.6, -4.0, -5.7], "optB88-vdW": [0.0, -1.6, -3.6], "HSE06-D3(BJ)": [0.0, -0.6, -2.7], "ωB97M-V": [0.0, -0.2, -2.1], "spread": [1.6, 3.8, 3.6]}}, "reactions": [{"equation": "F* + HfCl₄ → Cl* + HfFCl₃"}, {"equation": "HfCl₄ → HfCl₃* + Cl*"}, {"equation": "[C₆H₇N]* + HfCl₄ → [C₆H₇N]·HfCl₄, where the inhibitor's group is in square brackets", "note": "Its energy rises all the way to its products, with no transition state.", "vibrations": "estimated", "log10_rate_per_site_per_second_if_it_were_the_only_reaction": {"r²SCAN+rVV10": [-10.1, -5.2, -3.4], "rev-vdW-DF2": [-7.6, -5.1, -3.4], "optB88-vdW": [-10.9, -6.6, -4.7], "HSE06-D3(BJ)": [-11.9, -6.4, -4.4], "ωB97M-V": [-11.8, -5.9, -3.7], "spread": [4.3, 1.5, 1.3]}}]}}, "run_times": ["annealing of the layer with the learned potential PET-MAD and D3(BJ) (117 atoms): 239 s on 16 vCPUs (Intel Xeon).", "search for the precursor's poses on the layer with the learned potential PET-MAD and D3(BJ) (122 atoms): 600 s on 16 vCPUs (AMD EPYC).", "search for the precursor's reaction in the layer with the learned potential PET-MAD and D3(BJ), 3 runs (122 atoms): 1,879 to 3,281 s each on 16 vCPUs (AMD EPYC, Intel Xeon).", "r²SCAN+rVV10 relaxation of a molecule in our DFT code, with the learned potential PET-MAD choosing the steps, 2 runs (5 atoms): 39 to 43 s each on 8 vCPUs (AMD EPYC, Intel Xeon).", "r²SCAN+rVV10 single point of a molecule in our DFT code, with a search for lower electronic states, 2 runs (5 atoms): 42 to 51 s each on 8 vCPUs (AMD EPYC, Intel Xeon).", "r²SCAN+rVV10 relaxation in our DFT code, with the learned potential PET-MAD choosing the steps, 13 runs (103 to 122 atoms): 35 to 194 s each on 16 vCPUs (AMD EPYC, Intel Xeon).", "anneals by molecular dynamics, and relaxations with a learned potential, and not DFT, 5 runs (122 atoms): 114 to 167 s each on one shared H100.", "r²SCAN+rVV10 single point in our DFT code, with a search for lower electronic states, 9 runs (103 to 122 atoms): 58 to 323 s each on 16 vCPUs (AMD EPYC, Intel Xeon).", "r²SCAN+rVV10 search for a saddle in our DFT code, with the learned potential PET-MAD choosing the steps, 4 runs (122 atoms): 82 to 204 s each on 16 vCPUs (AMD EPYC, Intel Xeon).", "r²SCAN+rVV10 held relaxation in our DFT code, with the learned potential PET-MAD choosing the steps (122 atoms): 216 s on 16 vCPUs (Intel Xeon).", "r²SCAN+rVV10 relaxation of a molecule in our DFT code, with the learned potential PET-MAD choosing the steps (19 atoms): 92 s on 16 vCPUs (Intel Xeon).", "r²SCAN+rVV10 single point of a molecule in our DFT code, with a search for lower electronic states (19 atoms): 69 s on 16 vCPUs (AMD EPYC).", "rev-vdW-DF2 single point in our DFT code, with a search for lower electronic states (117 atoms): 35 s on 16 vCPUs (AMD EPYC).", "optB88-vdW single point in our DFT code, with a search for lower electronic states (117 atoms): 42 s on 16 vCPUs (AMD EPYC).", "HSE06-D3(BJ) single point in our DFT code, with a search for lower electronic states (117 atoms): 229 s on 16 vCPUs (Intel Xeon).", "ωB97M-V single point in our DFT code, with a search for lower electronic states (117 atoms): 569 s on 16 vCPUs (Intel Xeon).", "rev-vdW-DF2 single point of a molecule in our DFT code, with a search for lower electronic states, 2 runs (5 atoms): 43 to 55 s each on 8 vCPUs (Intel Xeon).", "optB88-vdW single point of a molecule in our DFT code, with a search for lower electronic states, 2 runs (5 atoms): 43 to 61 s each on 8 vCPUs (Intel Xeon).", "HSE06-D3(BJ) single point of a molecule in our DFT code, with a search for lower electronic states, 2 runs (5 atoms): 54 to 64 s each on 8 vCPUs (Intel Xeon).", "ωB97M-V single point of a molecule in our DFT code, with a search for lower electronic states, 2 runs (5 atoms): 119 to 141 s each on 8 vCPUs (Intel Xeon).", "rev-vdW-DF2 single point of a molecule in our DFT code, with a search for lower electronic states (19 atoms): 40 s on 16 vCPUs (AMD EPYC).", "optB88-vdW single point of a molecule in our DFT code, with a search for lower electronic states (19 atoms): 59 s on 16 vCPUs (Intel Xeon).", "HSE06-D3(BJ) single point of a molecule in our DFT code, with a search for lower electronic states (19 atoms): 156 s on 16 vCPUs (Intel Xeon).", "ωB97M-V single point of a molecule in our DFT code, with a search for lower electronic states (19 atoms): 497 s on 16 vCPUs (Intel Xeon).", "rev-vdW-DF2 single points on 8 structures in our DFT code, with a search for lower electronic states (122 atoms): 600 s on 16 vCPUs (AMD EPYC).", "optB88-vdW single points on 8 structures in our DFT code, with a search for lower electronic states (122 atoms): 457 s on 16 vCPUs (AMD EPYC).", "HSE06-D3(BJ) single points on 8 structures in our DFT code, with a search for lower electronic states (122 atoms): 6,310 s on 16 vCPUs (Intel Xeon).", "ωB97M-V single points on 8 structures in our DFT code, with a search for lower electronic states (122 atoms): 3,932 s on 16 vCPUs (AMD EPYC).", "r²SCAN+rVV10 force constants by finite differences in our DFT code, 2 runs (117 to 122 atoms): 382 to 1,100 s each on 16 vCPUs (Intel Xeon).", "r²SCAN+rVV10 force constants by finite differences in our DFT code (5 atoms): 237 s on 8 vCPUs (Intel Xeon)."]}